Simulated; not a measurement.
{"formula": "CuMnFe4O8", "space_group": "F-43m", "property": "band gap", "method": {"name": "HSE06, without phonons or spin–orbit coupling", "program": "dft", "known_error": "In our tests on 44 magnetic insulators of 3d metals, HSE06 missed the measured gap, mostly an edge of absorption, by 0.7 eV on average, and was usually too wide."}, "notes": ["The least direct gap is taken within one spin.", "HSE06 can hold up moments and open a false gap in a compound that is really a metal, as many with one d electron or a mixed valence are.", "The remaining notes are on the crystal's structure and ground state.", "r²SCAN binds monovalent Cu in oxides too weakly against divalent Cu and the metal, by about 0.1 eV for each Cu atom in our test against measurement. So it makes Cu₂O unstable against CuO and Cu, though the real one is stable.", "r²SCAN+U can choose the wrong magnetic order, or give one to a crystal that really has none."], "caution": "Some of these results are doubtful; see the notes after them.", "structure": {"cell": {"a": 8.478}, "sites": [["Cu", "4a", 0, 0, 0], ["Mn", "4c", 0.25, 0.25, 0.25], ["Fe", "16e", 0.6249, 0.6249, 0.6249], ["O", "16e", 0.3864, 0.3864, 0.3864], ["O", "16e", 0.8652, 0.8652, 0.8652]], "relaxed_in": "r²SCAN+U (U = 1.7 eV on Mn and 2.5 eV on Fe)", "starting_structure": "a calculated one from the Materials Project"}, "values": {"band_gap_eV": 1.62, "gap_type": "between opposite spins", "valence_top_at": "Γ", "conduction_bottom_at": "X", "least_direct_gap_eV": 1.88, "least_direct_gap_at": "Γ", "sizes_of_the_largest_moments_within_atomic_spheres_μB": {"Fe": 4.04, "Mn": 3.95, "Cu": 0.75, "O": 0.27}}, "ground_state": {"method": "r²SCAN+U", "program": "dft", "energy_above_hull_meV_per_atom": 64, "band_gap_eV": 0.0, "magnetic_order": "ferrimagnetic"}, "notes_on_the_results": {"notes": ["Those differ slightly, which adds to the error of any difference between the runs, and can by itself fail a check.", "The valence top is in the minority spin, and the conduction bottom in the other.", "HSE06's state is the lower of two that were found with the d or f orbitals filled differently, by 61 meV per atom.", "The structure was relaxed as a metal's, since r²SCAN+U leaves it no gap.", "The remaining notes are on the crystal's structure and ground state.", "The ground state's Fermi level lies less than 0.1 eV below a gap of about 0.9 eV, with 1 hole between them for every 14 atoms.", "The crystal comes out as a metal with its U, which suits insulators: a U favours moments, and an order of charges or orbitals that would open a gap can be missed."]}, "run_times": {"this_property": ["HSE06 single point with band energies (14 atoms, 5×5×5 k-mesh, bands at 6 k-points, spin-polarised): 3.4 min on 16 vCPUs (AMD EPYC).", "PBEsol+U single point, 3 runs (14 atoms, 16 k-points, spin-polarised): 4 to 6 s each on 4 vCPUs (AMD EPYC), summing to 15 s.", "PBEsol+U search for the lowest filling of the orbitals (14 atoms, 16 k-points, spin-polarised, light settings): 46 s on 4 vCPUs (AMD EPYC).", "PBEsol+U single point (14 atoms, 16 k-points, spin-polarised): 9 s on 4 vCPUs (AMD EPYC).", "HSE06 single point with band energies, 2 runs (14 atoms, 5×5×5 k-mesh, spin-polarised): 98 s (bands at 6 k-points) and 1.7 min (bands at 7 k-points) on 16 vCPUs (AMD EPYC).", "Together these used 1.9 vCPU-hours."]}}